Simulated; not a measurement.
{"material": "amorphous SiO₂/largely crystalline HfO₂ with an oxide layer of 75% Al and 25% B", "family": "dipole layers between amorphous silica and largely crystalline hafnia", "design": {"dopant": "Al", "codopant": "B", "share": 25}, "added_cations_1e14_per_cm2": {"Al": 5.44, "B": 1.81}, "method": "Learned potentials made this structure. NEP89 quenched the two films, and PET-MAD relaxed them, and then, with every mass set to 25 u, melted the middle of the stack at 5000 K, held it at 3200 K for 4.5 ps, cooled it to 1400 K in 9 ps and then to 100 K, and relaxed it. r²SCAN at 500 eV (PAW, Γ point, dipole correction) then relaxed it for up to 12 steps, towards 0.12 eV/Å. Atoms tagged 0 stayed where the potentials put them, and those tagged 2 moved as one body. The undoped stacks' and crystalline oxides' values were calculated beforehand in the DFT code, with the same PAW files. A threshold shift is the vacuum step of a blank, which is the same stack with a layer of HfO₂, less this stack's.", "check_against_measurements": "This method missed its check: for six elements, differences between mean shifts were 0.32 V off, where 0.25 was allowed and predicting no change gives 0.44. That supports a large change's direction, and not its size. The other quantities are unchecked. Measured with Al alone, in other stacks: +40 mV for each 10¹⁴/cm² (Suarez-Segovia et al., IEEE Electron Device Letters), and +0.12 V for 0.56 nm of its oxide (Zheng et al., IEEE Transactions on Electron Devices, 2022). No measured shift was compared for B.", "limits": "There is no silicon channel, gate metal or fixed charge, and the layer was put at the interface by hand. The potentials have no explicit long-range electrostatics. PET-MAD's energies favour large dipoles more than r²SCAN's do, so it probably exaggerates differences between layers. The slab's free faces can set its gap. The melt's height is fixed by an assumed volume for each oxide, which the added thickness mostly repeats.", "note": "This is one small glass. Its step scatters from glass to glass by 0.6 to 1.2 V, depending on the layer, so only the mean of many is a prediction. A state's shares are as the DFT code divides it among the atoms, and another division would give other shares.", "zero_of_the_shifts": "The blank only adds HfO₂ to HfO₂, which should shift nothing, yet its vacuum step lies 0.26 ± 0.05 V from that of the stack with no layer, for an unknown cause. So the zero of these shifts is unsure by about that much, and those from the blank were mostly more negative than the measured ones.", "threshold_shift_of_all_cells_V": {"mean": 0.13, "standard_error": 0.077, "cells": 128, "mean_from_the_stack_with_no_layer": 0.394}, "r2SCAN": {"vacuum_step_hafnia_less_silica_eV": -2.384, "slab_gap_eV": 3.534, "highest_filled_state_shares": {"O": 0.95, "Si": 0.02, "Hf": 0.01, "Al": 0.01, "B": 0.01}, "lowest_empty_state_shares": {"O": 0.39, "Si": 0.0, "Hf": 0.61, "Al": 0.0, "B": 0.0}, "threshold_shift_V": 1.108, "largest_force_left_eV_per_angstrom": 0.072, "dopants": {"Al": {"effective_coordination_number": 3.9, "oxygen_bond_angstrom": 1.777, "share_of_its_oxygens_on_Si": 0.59, "share_of_its_oxygens_on_Hf": 0.41}, "B": {"effective_coordination_number": 2.84, "oxygen_bond_angstrom": 1.374, "share_of_its_oxygens_on_Si": 0.17, "share_of_its_oxygens_on_Hf": 0.5}}, "Si_O_Si_bridges": 39, "oxygens_on_one_Si": 18, "O_O_bonds": 0}, "structure_from_the_learned_potentials": {"cell_angstrom": [10.5, 10.5, 29.0], "elements": "O O O O O O Si O Si Si Si O O O O O Si Si Si O O O O O O Si Si Si O O O Si O O O O Si O O O O Si O O O O Si Si O O Si Si O O Si O O O O O Si Si Si Si O O O Si O O O Si O O Hf O O Hf Hf Hf O O O Hf O O O O Hf O O O Hf O O Hf O O O O Hf O Hf O O Hf O O O O O O Hf Hf Hf O Hf Hf O O O Hf Hf O Hf O O O Hf O Hf O O O O O O O O Hf Hf O O Hf O O Al Al B O O B Al O Al O O Al Al O O O O O", "tags": "01000110010010111010110110011101111010000110111101110000110000011010101022221112112112212212212122211122122221112211111112221112121121212122221111111111111111111111", "positions_angstrom": [[2.609, 7.785, 8.503], [7.882, 2.755, 12.036], [5.663, 5.964, 8.72], [4.306, 8.141, 6.554], [8.296, 1.01, 6.391], [9.231, 8.051, 11.782], [9.248, 9.629, 12.177], [8.242, 5.737, 7.715], [5.286, 4.387, 8.653], [9.071, 3.807, 11.814], [10.488, 8.053, 6.668], [6.395, 3.799, 7.644], [6.8, 0.182, 16.123], [2.153, 3.563, 5.934], [5.374, 3.681, 10.104], [1.294, 9.642, 9.714], [2.014, 5.685, 11.11], [8.825, 5.439, 6.228], [1.275, 8.058, 9.358], [3.838, 4.085, 7.991], [4.034, 1.489, 9.655], [3.585, 5.955, 11.104], [0.274, 1.742, 6.224], [4.982, 5.888, 13.791], [8.616, 1.013, 14.846], [6.728, 1.001, 6.721], [0.624, 3.317, 6.469], [3.915, 9.049, 14.108], [7.706, 6.951, 10.0], [9.827, 0.094, 11.006], [6.477, 1.127, 8.349], [5.331, 0.548, 9.331], [10.253, 3.603, 12.891], [5.966, 1.045, 10.87], [6.878, 7.235, 12.555], [6.797, 8.0, 7.738], [0.575, 3.354, 9.614], [1.538, 8.068, 6.15], [9.853, 0.628, 8.419], [2.889, 5.972, 6.479], [6.051, 10.086, 6.297], [1.386, 5.598, 16.421], [4.425, 2.587, 12.353], [4.785, 4.361, 5.574], [5.479, 8.452, 14.591], [1.625, 4.33, 10.356], [4.793, 2.369, 10.852], [0.272, 0.406, 9.756], [9.567, 6.902, 5.93], [9.626, 3.608, 10.269], [9.634, 10.229, 14.976], [8.118, 6.877, 11.567], [9.976, 4.324, 5.899], [4.895, 9.647, 8.619], [7.15, 6.618, 8.532], [6.222, 2.207, 5.737], [3.509, 8.055, 12.929], [1.167, 6.973, 10.556], [7.487, 4.775, 5.465], [0.604, 3.731, 8.023], [3.409, 4.463, 6.457], [5.507, 8.925, 7.3], [6.265, 3.812, 6.024], [6.122, 6.987, 13.962], [2.885, 8.85, 15.354], [0.049, 7.833, 8.32], [1.052, 1.82, 9.895], [2.859, 7.511, 6.919], [8.621, 5.386, 11.912], [9.984, 9.557, 6.319], [7.775, 10.173, 12.438], [9.77, 0.587, 6.812], [8.877, 3.676, 21.521], [1.884, 8.928, 21.528], [7.127, 10.341, 22.006], [3.627, 1.282, 23.535], [7.131, 4.757, 19.914], [4.09, 2.035, 14.342], [3.637, 1.016, 18.17], [5.379, 2.428, 23.109], [9.46, 2.627, 17.394], [6.399, 1.34, 14.037], [3.632, 8.973, 23.486], [0.137, 1.12, 18.083], [1.914, 10.036, 17.836], [1.88, 6.206, 21.718], [7.13, 6.532, 23.53], [3.312, 7.529, 19.117], [7.129, 5.091, 22.004], [1.88, 3.678, 21.523], [5.376, 2.036, 17.932], [5.382, 3.674, 21.522], [3.628, 10.34, 22.009], [0.055, 7.655, 19.385], [8.879, 8.925, 21.524], [7.068, 8.377, 16.287], [0.13, 6.532, 23.532], [5.377, 0.954, 21.72], [7.129, 1.283, 23.53], [0.407, 0.225, 15.912], [8.89, 3.667, 19.376], [3.369, 0.988, 16.142], [8.878, 2.429, 23.106], [3.63, 3.723, 23.48], [0.134, 4.958, 19.939], [1.881, 7.677, 23.11], [1.879, 0.955, 21.72], [0.128, 1.283, 23.533], [3.631, 6.53, 23.531], [5.15, 3.339, 15.475], [3.649, 2.409, 19.699], [5.384, 7.404, 17.706], [0.129, 10.342, 22.008], [3.629, 5.091, 22.004], [8.924, 8.991, 19.384], [0.574, 6.869, 16.957], [5.509, 3.53, 19.366], [3.999, 5.982, 17.772], [5.477, 4.575, 17.49], [1.891, 2.147, 17.924], [5.221, 10.025, 17.975], [5.38, 7.678, 23.106], [1.879, 2.428, 23.108], [0.128, 8.974, 23.484], [5.124, 8.651, 19.33], [7.364, 2.289, 19.362], [8.876, 0.047, 18.09], [8.879, 0.952, 21.718], [1.784, 8.801, 19.429], [5.377, 8.926, 21.521], [6.918, 0.728, 18.135], [7.852, 8.01, 18.099], [5.38, 6.203, 21.716], [7.017, 9.909, 19.842], [7.126, 8.974, 23.48], [3.831, 4.919, 19.619], [7.129, 3.725, 23.482], [3.568, 10.03, 19.869], [0.126, 3.725, 23.479], [0.129, 5.093, 22.005], [8.88, 7.678, 23.109], [8.88, 6.204, 21.718], [0.197, 10.188, 19.834], [1.887, 3.501, 19.427], [7.14, 6.739, 15.205], [2.932, 5.863, 16.046], [9.119, 4.082, 16.431], [7.101, 1.258, 12.372], [7.246, 0.871, 14.988], [9.195, 5.111, 17.878], [1.886, 5.496, 12.817], [6.05, 3.918, 16.266], [2.128, 10.219, 16.024], [0.374, 4.627, 15.491], [1.144, 4.079, 13.77], [8.801, 8.992, 15.593], [1.657, 4.941, 17.962], [3.637, 6.343, 12.817], [0.042, 6.095, 18.503], [0.088, 2.413, 19.677], [10.188, 9.837, 13.506], [2.388, 2.988, 14.217], [3.954, 0.097, 13.702], [7.407, 3.891, 16.125]]}, "structure_after_r2SCAN": {"cell_angstrom": [10.5, 10.5, 29.0], "elements": "O O O O O O Si O Si Si Si O O O O O Si Si Si O O O O O O Si Si Si O O O Si O O O O Si O O O O Si O O O O Si Si O O Si Si O O Si O O O O O Si Si Si Si O O O Si O O O Si O O Hf O O Hf Hf Hf O O O Hf O O O O Hf O O O Hf O O Hf O O O O Hf O Hf O O Hf O O O O O O Hf Hf Hf O Hf Hf O O O Hf Hf O Hf O O O Hf O Hf O O O O O O O O Hf Hf O O Hf O O Al Al B O O B Al O Al O O Al Al O O O O O", "tags": "01000110010010111010110110011101111010000110111101110000110000011010101022221112112112212212212122211122122221112211111112221112121121212122221111111111111111111111", "positions_angstrom": [[2.609, 7.785, 8.503], [7.793, 2.764, 11.822], [5.663, 5.964, 8.72], [4.306, 8.141, 6.554], [8.296, 1.01, 6.391], [9.156, 8.036, 11.85], [9.158, 9.633, 12.139], [8.242, 5.737, 7.715], [5.286, 4.387, 8.653], [8.949, 3.858, 11.712], [10.488, 8.053, 6.668], [6.395, 3.799, 7.644], [6.596, 0.49, 15.905], [2.153, 3.563, 5.934], [5.349, 3.686, 10.098], [1.313, 9.691, 9.677], [1.978, 5.744, 11.089], [8.825, 5.439, 6.228], [1.276, 8.102, 9.338], [3.838, 4.085, 7.991], [3.958, 1.538, 9.47], [3.541, 6.015, 11.202], [0.274, 1.742, 6.224], [4.867, 6.105, 13.837], [8.435, 1.208, 14.607], [6.728, 1.001, 6.721], [0.624, 3.317, 6.469], [3.693, 9.225, 14.032], [7.726, 6.992, 9.972], [9.8, 0.041, 10.972], [6.477, 1.127, 8.349], [5.268, 0.578, 9.262], [10.094, 3.626, 12.816], [5.78, 1.073, 10.83], [6.71, 7.342, 12.416], [6.797, 8.0, 7.738], [0.543, 3.409, 9.612], [1.538, 8.068, 6.15], [9.853, 0.628, 8.419], [2.889, 5.972, 6.479], [6.051, 10.086, 6.297], [1.164, 5.991, 16.065], [4.048, 2.67, 12.149], [4.785, 4.361, 5.574], [5.315, 8.71, 14.406], [1.614, 4.377, 10.342], [4.616, 2.4, 10.728], [0.258, 0.428, 9.753], [9.567, 6.902, 5.93], [9.581, 3.755, 10.198], [9.463, 10.451, 14.895], [8.018, 6.912, 11.55], [9.976, 4.324, 5.899], [4.895, 9.647, 8.619], [7.15, 6.618, 8.532], [6.222, 2.207, 5.737], [3.222, 8.147, 12.966], [1.146, 7.037, 10.548], [7.487, 4.775, 5.465], [0.604, 3.731, 8.023], [3.409, 4.463, 6.457], [5.507, 8.925, 7.3], [6.265, 3.812, 6.024], [5.997, 7.219, 13.85], [2.768, 9.109, 15.373], [0.049, 7.833, 8.32], [0.965, 1.871, 9.962], [2.859, 7.511, 6.919], [8.431, 5.403, 11.928], [9.984, 9.557, 6.319], [7.676, 10.198, 12.319], [9.77, 0.587, 6.812], [8.714, 4.202, 21.222], [1.721, 9.452, 21.229], [6.964, 10.866, 21.707], [3.464, 1.806, 23.236], [6.95, 5.285, 19.608], [3.895, 2.221, 14.144], [3.468, 1.446, 17.971], [5.216, 2.953, 22.81], [9.264, 3.069, 17.126], [6.213, 1.484, 13.769], [3.469, 9.498, 23.187], [-0.018, 1.59, 17.833], [1.729, 10.507, 17.631], [1.717, 6.731, 21.419], [6.967, 7.057, 23.231], [3.161, 7.999, 18.787], [6.966, 5.616, 21.706], [1.716, 4.203, 21.225], [5.197, 2.467, 17.711], [5.219, 4.2, 21.223], [3.465, 10.865, 21.71], [-0.147, 8.161, 18.98], [8.716, 9.45, 21.225], [6.772, 8.747, 16.123], [-0.033, 7.057, 23.234], [5.214, 1.479, 21.422], [6.966, 1.808, 23.232], [0.252, 0.572, 15.721], [8.717, 4.17, 19.082], [3.238, 1.291, 15.963], [8.715, 2.954, 22.807], [3.467, 4.248, 23.181], [-0.03, 5.491, 19.626], [1.718, 8.202, 22.811], [1.716, 1.48, 21.421], [-0.035, 1.808, 23.234], [3.468, 7.055, 23.232], [5.001, 3.557, 15.192], [3.473, 2.906, 19.449], [5.117, 7.806, 17.282], [-0.034, 10.867, 21.71], [3.466, 5.616, 21.705], [8.738, 9.487, 19.128], [0.358, 7.274, 16.563], [5.33, 4.025, 19.063], [3.743, 6.401, 17.395], [5.207, 4.974, 17.128], [1.738, 2.614, 17.658], [5.078, 10.454, 17.738], [5.217, 8.203, 22.807], [1.716, 2.953, 22.809], [-0.035, 9.498, 23.185], [5.057, 9.032, 18.997], [7.199, 2.825, 19.052], [8.721, 0.507, 17.829], [8.716, 1.477, 21.419], [1.65, 9.256, 19.17], [5.214, 9.451, 21.222], [6.768, 1.206, 17.885], [7.264, 8.581, 18.14], [5.217, 6.728, 21.417], [6.887, 10.558, 19.622], [6.963, 9.499, 23.182], [3.648, 5.412, 19.294], [6.966, 4.25, 23.183], [3.418, 10.487, 19.601], [-0.037, 4.25, 23.18], [-0.034, 5.618, 21.707], [8.717, 8.203, 22.81], [8.717, 6.73, 21.419], [0.033, 10.677, 19.575], [1.727, 3.99, 19.132], [7.053, 7.109, 15.078], [2.698, 6.18, 15.624], [8.905, 4.502, 16.14], [7.019, 1.284, 12.177], [7.065, 1.095, 14.745], [9.005, 5.578, 17.563], [1.725, 5.596, 12.781], [5.835, 4.256, 15.954], [1.98, 10.557, 15.829], [0.14, 4.942, 15.252], [0.951, 4.203, 13.663], [8.637, 9.303, 15.676], [1.503, 5.436, 17.647], [3.446, 6.44, 12.908], [-0.134, 6.574, 18.15], [-0.079, 2.922, 19.399], [10.037, 9.888, 13.495], [2.18, 3.137, 14.163], [3.661, 0.255, 13.569], [7.197, 4.291, 15.852]]}, "run_times": ["melt and quench of 2 cells with the learned potential PET-MAD, 64 runs (164 atoms): 2,180 to 7,327 s each on 4 vCPUs (AMD EPYC, Intel Xeon).", "r²SCAN relaxation, 128 runs (164 atoms): 112 to 1,046 s each on 16 vCPUs (AMD EPYC, Intel Xeon).", "HSE06 single point, 4 runs (164 atoms): 366 to 703 s each on 16 vCPUs (AMD EPYC)."]}